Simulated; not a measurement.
{"material": "HfO2 with La on 12.5% of the cation sites and W on 6.25% of the cation sites, stress-free", "series": ["Fluorite oxides with 4 La on cation sites and 2 W on cation sites, in a cell of 32 formula units, stress-free: the host changes", "HfO2 with 4 X on cation sites and 2 W on cation sites, in a cell of 32 formula units, stress-free: the element X changes", "HfO2 with 2n La on cation sites and n W on cation sites, in a cell of 32 formula units, stress-free: the number n changes"], "method": "Plane-wave PAW DFT in our DFT code, with static nuclei, in a neutral periodic cell of 32 formula units, Hf26La4W2O64. Structures were searched with the learned potential PET-MAD, which also proposed the steps, and relaxed on r²SCAN+rVV10's forces at the k-point (¼, ¼, ¼). Values in r²SCAN, PBEsol and LDA are each relaxed again in that functional, on its own lattice, and HSE06's are single points on the r²SCAN+rVV10 structures. Energies, gaps and charges are taken on four k-points that include Γ, after a search for lower electronic states, which also tries spin in the main method, and in the others if the gap is narrow. A gap is between the last filled and the first empty level there, a defect's included. The smooth cutoff is centred at 570 eV, or 510 eV in HSE06. The cell's edges are free and its angles held. The polar phase's long axis is a, its polar and spacer layers alternate along b, and its polar axis is c. Space groups are those of the pure oxides. The starting state was tested for a plateau by relaxing its atoms further, towards 0.001 eV/Å, and then its cell if they moved, and any fall of over 0.5 meV per formula unit was kept. The reversed states and any minimum on a route weren't tested so. The cations are in one fixed quasi-random arrangement. Coordinations are Hoppe's effective ones, with their weighted bond lengths. The dopants' and vacancies' sites aren't searched again in the reversed state, so it can differ in energy. Uniform reversal is a climbing elastic band on which the rows of anions along c are held in step, as is the ions' net shift along a and b. The atoms are otherwise free. A barrier is its top over the starting state. That top wasn't tested for a second unstable direction, so a lower way may lie beside it. The polarisation is half the charge that a reversal moves along c, by Berry phases. Those phases, and the images' and the reversed state's energies, are at (¼, ¼, ¼). The steepest slope is the field along c at which the band's own path would run downhill throughout. Nothing is relaxed in a field, so it only estimates the intrinsic coercive field. Real films switch by nuclei and moving walls, at lower fields. The free path holds no atoms, and its barrier depends on the cell's size. It was searched with PET-MAD, on which its way between the saddles rests. The other methods have only the saddle that is highest in the main one.", "known_errors": ["The checks against measurements give mean differences, for r²SCAN+rVV10 unless another method is named. Our marks were set beforehand. A value's is in brackets, and changes between compositions or stresses have to be within 50% of their size, with 80% going the right way.", "The polarisation by the tetragonal route, against spontaneous ones inferred from Y-doped HfO2 films: 12% off on 3 values (mark 20%). This met our marks.", "That polarisation, against √3 times the remanent one of (111) HfO2 films with Ce, Y or Zr: 2.1 times as large on 5 values (mark 20%); the changes are 46% off; 2 of 2 go the right way. This missed our marks. A remanent value counts only the part of a film that is polar and switches.", "The steepest slope of a uniform reversal's energy against its polarisation, on the route where it's least, against the coercive fields along c of (111) HfO2 films with Ce, Y or Zr: 7.7 times as large on 5 values (mark 50%). This missed our marks. Films switch by nuclei and moving walls.", "Barriers have no measured values. Other dopants weren't checked, nor the effects of vacancies or strain.", "VASP's r²SCAN+rVV10 differs by 4% on 22 barriers (of 74 meV per formula unit on average).", "In undoped crystals, on 24 barriers (of 106 meV per formula unit on average), the differences from the RPA are 5% for r²SCAN+rVV10, 7% for r²SCAN, 5% for PBEsol, 9% for LDA and 12% for HSE06.", "The free path is searched twice, the second time harder, and the lower sound one is kept. ", "Our DFT code warns that the Berry phases' mesh is coarse, but 2×2×4 k-points changed 15 polarisations by 0.3% at most.", "Another quasi-random arrangement of the dopants changed 48 uniform barriers by 11% on average, and 37 meV per formula unit at most."], "doubts": ["Some of these results are doubtful; see the notes after them."], "starting_state": {"r²SCAN+rVV10": {"a_b_c_A": [5.321, 5.103, 5.122], "volume_per_cation_site_A3": 34.77, "by_element": {"La": {"coordination": 6.8, "bond_A": 2.38, "bader_charge_e": 2.15}, "Hf": {"coordination": 6.5, "bond_A": 2.13, "bader_charge_e": 2.73}, "W": {"coordination": 5.3, "bond_A": 1.914, "bader_charge_e": 3.11}, "O": {"coordination": 3.1, "bond_A": 2.118, "bader_charge_e": -1.34}}, "mean_anion_shifts_from_fluorite_A": {"tetragonal_along_a": 0.358, "polar_along_c": 0.257, "antipolar_along_c": 0.262}}, "gap_eV": {"r²SCAN+rVV10": 2.78, "HSE06": 3.82}}, "uniform_reversal": {"by the tetragonal structure": {"motion": "The threefold oxygens go back through their fluorite sites, and the same layers end polar.", "no_band_to_a_reversed_state": "In r²SCAN+rVV10 the reversed state relaxed to a structure nearer to the Pbcn phase. It ended 0.29 Å rms from the pure Pbcn phase, with 1 atom over 0.7 Å from its sites, and 25% of the way to the tetragonal phase.", "HSE06_along_the_band": {"about": "The r²SCAN+rVV10 top is image 3, where the start is 0. HSE06 was run on each inner image whose r²SCAN+rVV10 energy over the start is positive and exceeds 80% of HSE06's at that top, and its highest counts as its top. Its own path wasn't relaxed.", "energy_by_image_meV_per_formula_unit": {"2": 11.7, "3": 13.8, "4": 3.5}}, "r²SCAN+rVV10": {"tetragonal_minimum": "a distorted one, in which only 35% of the Hf and Zr that could have eight bonds keep them", "anions'_mean_travel_against_the_cations_A": 0.213, "effective_charge_of_an_anion_over_that_travel_e": -1.96, "images": {"charge_switched_uC_per_cm2": [0.0, 5.7, 10.8, 15.4, 23.8, 33.6, 38.4], "energy_meV_per_formula_unit": [0.0, 9.1, 20.0, 23.1, 12.6, -5.1, -17.3], "largest_force_left_eV_per_A": 0.04}}, "top": {"r²SCAN+rVV10": {"a_b_c_A": [5.358, 5.133, 5.12], "volume_per_cation_site_A3": 35.2, "by_element": {"La": {"coordination": 7.0, "bond_A": 2.404, "bader_charge_e": 2.16}, "Hf": {"coordination": 6.2, "bond_A": 2.12, "bader_charge_e": 2.73}, "W": {"coordination": 4.8, "bond_A": 1.861, "bader_charge_e": 3.12}, "O": {"coordination": 2.9, "bond_A": 2.103, "bader_charge_e": -1.34}}, "mean_anion_shifts_from_fluorite_A": {"tetragonal_along_a": 0.355, "polar_along_c": 0.167, "antipolar_along_c": 0.147}}, "gap_eV": {"r²SCAN+rVV10": 2.89, "HSE06": 3.94}}}, "with the layers changing roles": {"motion": "The spacer layers turn polar as the polar ones turn into spacers. Halfway is the Pbcn structure, or the tetragonal one where the antipolar shift vanishes.", "barrier_meV_per_formula_unit": {"r²SCAN+rVV10": 55.3, "r²SCAN": 33.4, "PBEsol": 53.2, "HSE06": 25.7}, "HSE06_along_the_band": {"about": "The r²SCAN+rVV10 top is image 8, where the start is 0. HSE06 was run on each inner image whose r²SCAN+rVV10 energy over the start is positive and exceeds 80% of HSE06's at that top, and its highest counts as its top. Its own path wasn't relaxed.", "energy_by_image_meV_per_formula_unit": {"2": 10.9, "3": 15.3, "4": 7.6, "5": 0.8, "6": -4.0, "7": 9.3, "8": 24.1, "9": 25.7, "10": 20.1, "11": 12.5}}, "another_way": "In r²SCAN+rVV10 this band keeps an antipolar shift halfway, as the Pbcn structure does. A second band to the same state, begun by the tetragonal structure, has a barrier of 25.7 meV per formula unit. So this route's other values aren't for the lowest way to that state. It's also under the other routes' barriers to reversal.", "polarisation_uC_per_cm2": {"r²SCAN+rVV10": 44.8, "r²SCAN": 41.9, "PBEsol": 44.9, "LDA": 49.1}, "steepest_slope_as_a_field_there_and_back_MV_per_cm": {"r²SCAN+rVV10": [11.2, 7.4], "r²SCAN": [6.8, 5.2], "PBEsol": [10.9, 7.2]}, "reversed_state's_energy_meV_per_formula_unit": {"r²SCAN+rVV10": 14.0, "r²SCAN": 12.3, "PBEsol": 12.3, "LDA": 14.0}, "no_field": "In LDA the band takes another way, or is too irregular for one.", "antipolar_shift_near_halfway_A": {"r²SCAN+rVV10": 0.32, "r²SCAN": 0.34, "PBEsol": 0.31, "LDA": 0.02}, "r²SCAN+rVV10": {"anions'_mean_travel_against_the_cations_A": 0.498, "effective_charge_of_an_anion_over_that_travel_e": -1.96, "images": {"charge_switched_uC_per_cm2": [0.0, 7.4, 15.6, 24.3, 32.7, 38.8, 41.3, 44.6, 54.3, 62.3, 71.4, 81.1, 89.7], "energy_meV_per_formula_unit": [0.0, 8.8, 27.9, 43.4, 47.3, 48.7, 50.7, 51.2, 55.2, 50.9, 37.5, 22.2, 14.0], "largest_force_left_eV_per_A": 0.06}}, "top": {"r²SCAN+rVV10": {"a_b_c_A": [5.546, 5.09, 5.143], "volume_per_cation_site_A3": 36.3, "by_element": {"La": {"coordination": 6.4, "bond_A": 2.378, "bader_charge_e": 2.15}, "Hf": {"coordination": 5.8, "bond_A": 2.095, "bader_charge_e": 2.73}, "W": {"coordination": 5.0, "bond_A": 1.876, "bader_charge_e": 3.13}, "O": {"coordination": 2.7, "bond_A": 2.082, "bader_charge_e": -1.34}}, "mean_anion_shifts_from_fluorite_A": {"tetragonal_along_a": 0.447, "polar_along_c": -0.052, "antipolar_along_c": 0.283}}, "gap_eV": {"r²SCAN+rVV10": 3.0, "HSE06": 4.04}}}, "across the cation planes": {"motion": "The threefold oxygens go on through a plane of cations, by the Pbcm structure. That moves charge the opposite way to the other two routes.", "barrier_meV_per_formula_unit": {"r²SCAN+rVV10": 163.4, "r²SCAN": 175.1, "PBEsol": 161.0, "LDA": 158.4, "HSE06": 190.9}, "polarisation_uC_per_cm2": {"r²SCAN+rVV10": 74.1, "r²SCAN": 76.2, "PBEsol": 74.2, "LDA": 73.8}, "steepest_slope_as_a_field_there_and_back_MV_per_cm": {"r²SCAN+rVV10": [17.7, 20.8], "r²SCAN": [18.3, 22.0], "PBEsol": [17.9, 21.0], "LDA": [18.4, 19.9]}, "reversed_state's_energy_meV_per_formula_unit": {"r²SCAN+rVV10": -2.2, "r²SCAN": -4.1, "PBEsol": -2.5, "LDA": -0.7}, "r²SCAN+rVV10": {"anions'_mean_travel_against_the_cations_A": 0.789, "effective_charge_of_an_anion_over_that_travel_e": -2.04, "images": {"charge_switched_uC_per_cm2": [0.0, 8.0, 18.7, 32.1, 46.7, 60.8, 72.3, 89.8, 106.2, 121.2, 132.8, 141.3, 148.2], "energy_meV_per_formula_unit": [0.0, 9.2, 41.6, 92.4, 139.8, 159.7, 163.2, 160.4, 133.4, 85.2, 33.8, 6.1, -2.2], "largest_force_left_eV_per_A": 0.06}}, "top": {"r²SCAN+rVV10": {"a_b_c_A": [5.312, 5.011, 5.113], "volume_per_cation_site_A3": 34.02, "by_element": {"La": {"coordination": 6.9, "bond_A": 2.399, "bader_charge_e": 2.14}, "Hf": {"coordination": 6.2, "bond_A": 2.122, "bader_charge_e": 2.71}, "W": {"coordination": 5.6, "bond_A": 1.94, "bader_charge_e": 3.09}, "O": {"coordination": 2.9, "bond_A": 2.108, "bader_charge_e": -1.33}}, "mean_anion_shifts_from_fluorite_A": {"tetragonal_along_a": 0.384, "polar_along_c": 0.649, "antipolar_along_c": 0.647}}, "gap_eV": {"r²SCAN+rVV10": 2.52, "HSE06": 3.58}}}}, "easiest_uniform_route": {"r²SCAN+rVV10": "with the layers changing roles", "r²SCAN": "with the layers changing roles", "PBEsol": "with the layers changing roles", "HSE06": "with the layers changing roles", "note": "r²SCAN+rVV10 counts the second band with the layers changing roles. The other methods have only the first bands."}, "lowest_free_path_found": {"search": "PET-MAD relaxed 8 paths, towards 2 reversed states. The one that was kept, by its r²SCAN+rVV10 top, began as the route with the layers changing roles, taken as a moving front. It has 4 high summits in PET-MAD, of which r²SCAN+rVV10 refined 2. No path began from the second, lower band with the layers changing roles, which might have led to a lower one.", "barrier_meV_per_formula_unit": {"r²SCAN+rVV10": 23.2}, "r²SCAN+rVV10": {"barrier_eV_per_cell": 0.74, "barrier_over_the_lowest_uniform_one": 0.9, "rows_of_oxygen_at_the_top": {"under a fifth of the way": 3, "on their way": 10, "over four fifths of the way": 3}}, "top": {"r²SCAN+rVV10": {"a_b_c_A": [5.513, 5.075, 5.153], "volume_per_cation_site_A3": 36.05, "by_element": {"La": {"coordination": 6.8, "bond_A": 2.404, "bader_charge_e": 2.16}, "Hf": {"coordination": 5.9, "bond_A": 2.102, "bader_charge_e": 2.72}, "W": {"coordination": 5.1, "bond_A": 1.886, "bader_charge_e": 3.14}, "O": {"coordination": 2.8, "bond_A": 2.091, "bader_charge_e": -1.34}}, "mean_anion_shifts_from_fluorite_A": {"tetragonal_along_a": 0.43, "polar_along_c": 0.029, "antipolar_along_c": 0.254}}, "gap_eV": {"r²SCAN+rVV10": 3.19, "HSE06": 4.24}}}, "changes": {"from": "HfO2, stress-free", "the barrier to uniform reversal with the layers changing roles, in meV per formula unit": {"r²SCAN+rVV10": -37.5, "r²SCAN": -32.1, "PBEsol": -37.1, "HSE06": -26.3, "methods_agree_on_the_sign": "yes among these, but there is no value in LDA"}, "the barrier to uniform reversal across the cation planes, in meV per formula unit": {"r²SCAN+rVV10": -4.3, "r²SCAN": -6.9, "PBEsol": -9.5, "LDA": -7.8, "HSE06": -9.2, "methods_agree_on_the_sign": "yes"}, "the barrier on the lowest free path found, in meV per formula unit": {"note": "The two paths lead to different reversed states, by different routes, which the methods can rank differently."}, "the polarisation that reverses across the cation planes, in μC/cm²": {"r²SCAN+rVV10": 5.9, "r²SCAN": 6.9, "PBEsol": 6.5, "LDA": 6.4, "methods_agree_on_the_sign": "yes"}}, "r²SCAN+rVV10_structure_at_the_top_with_the_layers_changing_roles": {"cell_A": [[11.093, 0.0, 0.0], [0.0, 10.181, 0.0], [0.0, 0.0, 10.286]], "fractional_positions": {"La": "0.0097 0.0003 0.0131; 0.5158 0.4981 0.5304; 0.4826 0.7543 0.7860; 0.7404 0.5001 0.2723", "Hf": "0.0260 0.0025 0.5233; 0.9650 0.2511 0.2769; 0.9951 0.2581 0.7583; 0.0162 0.4931 0.0179; 0.0138 0.5087 0.5243; 0.9757 0.7574 0.2755; 0.9818 0.7517 0.7641; 0.2199 0.0027 0.2672; 0.2328 0.9938 0.7758; 0.2643 0.2519 0.0001; 0.2777 0.2473 0.5258; 0.2305 0.5206 0.7543; 0.2621 0.7627 0.0324; 0.2762 0.7617 0.5210; 0.5222 0.0040 0.0205; 0.5315 0.9907 0.5221; 0.4836 0.2468 0.7708; 0.5193 0.4957 0.0177; 0.4841 0.7553 0.2548; 0.7414 0.0129 0.2576; 0.7341 0.9891 0.7745; 0.7840 0.2437 0.0115; 0.7683 0.2590 0.5377; 0.7287 0.4913 0.7750; 0.7769 0.7455 0.0185; 0.7678 0.7667 0.5253", "W": "0.2138 0.4956 0.2649; 0.4733 0.2382 0.2736", "O": "0.1745 0.1248 0.1176; 0.0769 0.1161 0.3608; 0.1813 0.1101 0.6101; 0.1070 0.1350 0.8551; 0.0800 0.3879 0.1804; 0.1786 0.3893 0.4106; 0.1004 0.3838 0.6535; 0.1695 0.3930 0.9150; 0.1704 0.6022 0.1201; 0.0732 0.6024 0.3549; 0.1495 0.6333 0.6113; 0.0668 0.6048 0.8593; 0.1045 0.8600 0.1685; 0.1653 0.8850 0.4208; 0.0883 0.8893 0.6729; 0.1561 0.8639 0.9039; 0.4159 0.1463 0.1291; 0.3313 0.1303 0.3657; 0.4330 0.1446 0.6075; 0.3398 0.1348 0.8648; 0.3125 0.3862 0.1691; 0.4114 0.3460 0.3973; 0.3447 0.3697 0.6682; 0.4193 0.3543 0.9279; 0.4223 0.6505 0.0957; 0.3134 0.6190 0.3439; 0.3720 0.6292 0.6285; 0.3068 0.6413 0.8793; 0.3380 0.8762 0.1798; 0.4269 0.8505 0.4230; 0.3414 0.8922 0.6515; 0.3882 0.8964 0.9324; 0.6646 0.1205 0.1066; 0.5695 0.1198 0.3512; 0.6814 0.1028 0.6141; 0.5843 0.1059 0.8606; 0.5532 0.3623 0.1786; 0.6591 0.3596 0.4234; 0.6173 0.3480 0.6792; 0.6743 0.3796 0.9416; 0.6563 0.6192 0.0910; 0.5795 0.6350 0.3614; 0.6800 0.6199 0.6266; 0.5601 0.5591 0.8420; 0.5866 0.8960 0.1753; 0.6765 0.9071 0.4166; 0.6086 0.8771 0.6554; 0.6509 0.8737 0.9251; 0.8911 0.1244 0.1440; 0.8173 0.1536 0.3709; 0.9332 0.1522 0.6057; 0.8437 0.1300 0.8576; 0.8568 0.3657 0.1452; 0.9131 0.3802 0.4172; 0.8551 0.3866 0.6680; 0.9258 0.3575 0.9130; 0.9208 0.6391 0.1135; 0.8369 0.6639 0.3742; 0.9178 0.6504 0.6094; 0.8260 0.6275 0.8666; 0.8384 0.8667 0.1696; 0.9205 0.8866 0.4165; 0.8480 0.8831 0.6621; 0.8884 0.8613 0.8994"}}, "notes_on_the_results": {"doubts": ["In LDA the band with the layers changing roles settled on another way than in r²SCAN+rVV10, so its top (28.7 meV per formula unit) isn't counted as this route's barrier.", "The structure found as the free path's top lies no higher than an end of its path in HSE06 (-2.6 meV per formula unit), so it's no top there, and isn't given as a barrier.", "r²SCAN+rVV10 found no saddle near the free path's top, which was only relaxed across PET-MAD's path, and wasn't relaxed in other functionals.", "The free path's top lies at 0.35 eV a cell in PET-MAD and 0.74 in r²SCAN+rVV10, where an atom has moved 0.75 Å from the path. So the search is a poor guide here, and it wasn't tested that this saddle still joins the two states."]}, "run_times": ["tighter r²SCAN+rVV10 relaxations of the phases in our DFT code, 13 runs (96 atoms): 70 to 271 s each on 8 vCPUs (AMD EPYC, Intel Xeon).", "one route's r²SCAN+rVV10 relaxations and elastic bands in our DFT code, with starts and steps from PET-MAD, 4 runs (96 atoms): 638 to 2,722 s each on 8 vCPUs (AMD EPYC, Intel Xeon).", "a search for paths with PET-MAD, and its r²SCAN+rVV10 saddles in our DFT code, 2 runs (96 atoms): 1,154 to 4,096 s each on 16 vCPUs (AMD EPYC, Intel Xeon).", "r²SCAN+rVV10 single points in our DFT code, with a search for lower electronic states and Bader charges (96 atoms): 2,068 s on 8 vCPUs (AMD EPYC 9755).", "the phases, bands and saddle relaxed again in r²SCAN, in our DFT code, with steps from PET-MAD (96 atoms): 1,631 s on 8 vCPUs (AMD EPYC).", "tighter r²SCAN relaxations of the phases in our DFT code (96 atoms): 483 s on 8 vCPUs (Intel Xeon).", "r²SCAN single points in our DFT code, with a search for lower electronic states (96 atoms): 823 s on 8 vCPUs (Intel Xeon).", "the phases, bands and saddle relaxed again in PBEsol, in our DFT code, with steps from PET-MAD (96 atoms): 1,110 s on 8 vCPUs (Intel Xeon).", "tighter PBEsol relaxations of the phases in our DFT code (96 atoms): 254 s on 8 vCPUs (AMD EPYC).", "PBEsol single points in our DFT code, with a search for lower electronic states (96 atoms): 185 s on 8 vCPUs (AMD EPYC).", "the phases, bands and saddle relaxed again in LDA, in our DFT code, with steps from PET-MAD (96 atoms): 3,420 s on 8 vCPUs (AMD EPYC).", "tighter LDA relaxations of the phases in our DFT code (96 atoms): 253 s on 8 vCPUs (Intel Xeon).", "LDA single points in our DFT code, with a search for lower electronic states (96 atoms): 194 s on 8 vCPUs (Intel Xeon).", "HSE06 single points in our DFT code, with a search for lower electronic states, 3 runs (96 atoms): 37 to 113 s each on one H100.", "r²SCAN+rVV10 single points in our DFT code, with a search for lower electronic states and Berry phases (96 atoms): 1,702 s on 8 vCPUs (AMD EPYC).", "r²SCAN single points in our DFT code, with a search for lower electronic states and Berry phases (96 atoms): 1,860 s on 8 vCPUs (Intel Xeon).", "PBEsol single points in our DFT code, with a search for lower electronic states and Berry phases (96 atoms): 496 s on 8 vCPUs (Intel Xeon).", "LDA single points in our DFT code, with a search for lower electronic states and Berry phases (96 atoms): 645 s on 8 vCPUs (Intel Xeon).", "r²SCAN+rVV10 single points in our DFT code, with a search for lower electronic states, 3 runs (96 atoms): 168 to 299 s each on 8 vCPUs (AMD EPYC)."]}